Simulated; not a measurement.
{"formula": "TmNiBi", "space_group": "F-43m", "property": "band gap under pressure", "method": {"name": "r²SCAN, from cells of slightly less and more volume with the shape and atoms relaxed, at 0 K", "program": "our DFT code", "known_error": "In our tests of r²SCAN on nine mostly stiff crystals without moments, the gap's dE/d ln V was on average 1.0 eV from the measured one and its dE/dP 7 meV per GPa, though a soft crystal's error per GPa can be many times that; none of those tests used our PAW files with 4f in the core."}, "notes": ["With 4f held in the core, the band edges are those of the other electrons, and the real crystal may have a 4f level between them.", "The slopes leave out spin–orbit coupling, which can change them.", "The remaining notes are on the crystal's structure and ground state.", "Tm is calculated as trivalent, with its 4f electrons held in the core, so their moment and levels are left out. Its PAW file is pslibrary's, regenerated with an added f projector that was set by agreement with VASP.", "Tm's empty 4f level may really lie below the conduction band, and narrow the gap.", "Without spin–orbit coupling, the gap in r²SCAN of a compound of Pb, Bi or Po can be far wider than the real one, as it is in PbTe and Bi₂Te₃.", "The ground state's values with spin–orbit coupling are our DFT code's without it, plus the changes that VASP finds in r²SCAN, since our DFT code can't add it with our PAW files that hold 4f electrons in the core."], "caution": "Some of these results are doubtful; see the notes after them.", "structure": {"cell": {"a": 6.37}, "sites": [["Tm", "4a", 0, 0, 0], ["Ni", "4c", 0.25, 0.25, 0.25], ["Bi", "4b", 0.5, 0.5, 0.5]], "relaxed_in": "r²SCAN", "starting_structure": "a calculated one from the Materials Project"}, "values": {"gap_slope_with_pressure_meV_per_GPa": 3.2, "gap_slope_with_log_volume_eV": -0.29, "least_direct_gap_slope_with_log_volume_eV": -8.62, "hydrostatic_bulk_modulus_GPa": 92.9}, "ground_state": {"method": "r²SCAN", "program": "our DFT code", "energy_above_hull_meV_per_atom": 0, "band_gap_eV": 0.26, "band_gap_with_spin_orbit_eV": 0.21, "magnetic_order_without_4f_moments": "none"}, "notes_on_the_results": {"notes": ["With 1% less and more volume (steps of 0.01 in ln V), and the shape and atoms relaxed, the pressure changes by +0.95 and −0.91 GPa, which is a bulk modulus of 92.9 GPa.", "The r²SCAN gap changes by +3 meV when squeezed and by −3 meV when stretched, so dE/d ln V is −0.29 eV and dE/dP is 3.2 meV per GPa.", "The least direct gap changes by +87 meV when squeezed and by −85 meV when stretched, so its dE/d ln V is −8.62 eV and its dE/dP is 92.9 meV per GPa.", "A slope of under 1 eV in the volume is within the method's error, so even its sign is unsure.", "The remaining notes are on the crystal's structure and ground state.", "The ground state's band edges weren't searched for again with spin–orbit coupling, so its gap with that may be too wide."]}, "run_times": {"this_property": ["Our DFT code, r²SCAN relaxation in a fixed cell, 3 runs (3 atoms, 8×8×8 k-mesh, 1 step): 8 s each on 4 vCPUs (AMD EPYC), summing to 24 s.", "Our DFT code, r²SCAN single point with band energies, 3 runs (3 atoms, 7×7×7 k-mesh, bands at 72 k-points): 6 to 8 s each on 4 vCPUs (AMD EPYC), summing to 22 s.", "Together these used 3.1 vCPU-minutes."]}}